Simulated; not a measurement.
{"formula": "CaRu6P4", "space_group": "P-6m2", "property": "relaxed structure and formation energy", "method": {"name": "r²SCAN", "program": "dft", "known_error": "On compounds other than oxides and halides in our tests, it missed measured formation enthalpies by 0.06 eV per atom and volumes by 1.6% on average. Its competing phases and elements may have used any of our builds. Put on one zero, their energies agreed within 0.13 meV per atom in nine of ten, but about one magnetic run in fifty ended in another state."}, "notes": ["A learned potential took the relaxation's first steps, and DFT finished it. No distortion of lower symmetry was looked for, except any that an order of spins or orbitals brings, so the crystal may be unstable against one.", "The hull is built from a list of measured and predicted phases of these elements, in the same method. Most of those were relaxed by a learned potential and then loosely by DFT, which in a few left the potential's cell as it was.", "In our tests the cohesive energies of 22 transition metals missed by 0.4 eV per atom on average, and a compound carries its elements' errors in proportion.", "The states at the Fermi level are averaged over about 0.1 eV.", "A label such as Ru1 counts that element's sites, in the structure's order.", "The formation energy is relative to fcc Ca, hcp Ru and black P (measured enthalpies usually start from red P or else from white P, which lies higher).", "Our list of phases has no other structure of this formula, so none was compared."], "values": {"formation_energy_eV_per_atom": -0.712, "energy_above_hull_meV_per_atom": 22, "cohesive_energy_eV_per_atom": 5.57, "band_gap_eV": 0.0, "states_at_fermi_level_per_eV_per_atom": 0.4, "unenhanced_sommerfeld_coefficient_mJ_per_K2_per_mol_of_atoms": 0.93, "density_g_per_cm3": 8.36, "volume_Å3_per_atom": 13.92, "magnetic_order": "none", "dimensions_of_bonding": 3, "is_polar": false, "nearest_neighbours_Å": {"Ru–P": 2.34, "Ca–P": 2.91}, "neighbours": {"Ca": "6 P at 2.91 Å and 6 Ru at 3.03 Å [CaP₆ trigonal prism]", "Ru1": "5 P (1 at 2.45 and 4 at 2.47 Å) and 6 Ru (2 at 2.71 and 4 at 2.83 Å)", "Ru2": "4 P (2 at 2.34 and 2 at 2.43 Å), 6 Ru (2 at 2.77 and 4 at 2.83 Å) and 2 Ca at 3.03 Å [RuP₄ tetrahedron, angles 98 to 114°]", "P1": "9 Ru (6 at 2.43 and 3 at 2.45 Å)", "P2": "6 Ru (2 at 2.34 and 4 at 2.47 Å) and 2 Ca at 2.91 Å"}, "shortest_distances_of_other_pairs_Å": {"Ca–Ca": 3.66}, "lowest_mixture_of_other_formulas": [{"formula": "Ca2Ru12P7", "space_group": "P-6", "share_of_atoms": 0.545, "formation_energy_eV_per_atom": -0.713, "structure_is_from": "Alexandria"}, {"formula": "Ru3P2", "space_group": "P-3m1", "share_of_atoms": 0.26, "formation_energy_eV_per_atom": -0.557, "structure_is_from": "Alexandria"}, {"formula": "CaRu2P2", "space_group": "I4/mmm", "share_of_atoms": 0.195, "formation_energy_eV_per_atom": -1.028, "structure_is_from": "the Materials Project"}], "energy_above_that_mixture_meV_per_atom": 22}, "structure": {"cell": {"a": 6.951, "c": 3.659}, "sites": [["Ca", "1a", 0, 0, 0], ["Ru", "3j", 0.5369, 0.4631, 0], ["Ru", "3k", 0.2006, 0.7994, 0.5], ["P", "1c", "1/3", "2/3", 0], ["P", "3k", 0.812, 0.188, 0.5]], "relaxed_in": "r²SCAN", "before_relaxation": {"source": "a calculated one, made by putting other elements into a structure from the Materials Project or the Crystallography Open Database and relaxing it with the learned potential PET-OMat", "space_group": "P-6m2", "cell": {"a": 6.981, "c": 3.69}, "sites": [["Ca", "1a", 0, 0, 0], ["Ru", "3j", 0.5369, 0.4631, 0], ["Ru", "3k", 0.201, 0.799, 0.5], ["P", "1c", "1/3", "2/3", 0], ["P", "3k", 0.8099, 0.1901, 0.5]]}}, "notes_on_the_results": {"notes": ["Through its 6 P, Ca shares faces with 2 Ca, edges with 12 Ru, and corners with 12 Ru. Through its 5 P, Ru1 shares edges with 2 Ca and 8 Ru, and corners with 4 Ca and 12 Ru (Ru–P–Ru 120 to 134°). Through its 4 P, Ru2 shares edges with 2 Ca and 6 Ru, and corners with 14 Ru (Ru–P–Ru 98 to 142°).", "No lower state came from starting with parallel spins."]}, "run_times": {"relaxation_and_ground_state": ["r²SCAN single point, 5 runs (11 atoms): from 8 s (250 k-points, light settings) to 18 s (250 k-points, spin-polarised, light settings) on 4 vCPUs (AMD EPYC), summing to 78 s.", "r²SCAN relaxation (11 atoms, 270 k-points, 5 steps): 21 s on 4 vCPUs (AMD EPYC).", "r²SCAN single point with band energies (11 atoms, 396 k-points, bands at 148 k-points): 12 s on 16 vCPUs (AMD EPYC).", "Together these used 9.8 vCPU-minutes."]}}